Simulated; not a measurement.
{"film": "amorphous In–Ga–Zn oxide (In:Ga:Zn = 1:4:1)", "defect": "one H in an oxygen vacancy", "method": "Plane-wave PAW DFT in VASP 6.6.1, with the potentials In_d, Ga_d_GW, Zn, O and H, at 450 eV, in a periodic amorphous cell of about 72 metal atoms, made self-consistent at the one k-point (¼, ¼, ¼). Each run begins with a rough one in PBEsol, which in a charged cell gives a BRMIX warning, as it starts from neutral atoms. Every run is a single point at a structure that r²SCAN relaxed in our DFT code, in a cell that a learned potential had quenched. A defect's structure is a minimum from a search about one site. It needn't be the lowest there, nor its charge the stable one. The cell has one defect for about 100 O, and a uniform background cancels any charge. Its O are matched to the perfect film's by the least movement, which also names any vacant site, and a distance from the defect is from the nearest of that site and its H. r²SCAN and LAK are meta-GGAs, and HSE06 is a screened hybrid. A shift is a core electron's binding energy, as XPS sees it, less its element's mean in the perfect cell. An initial-state shift has no hole, and is that of the depth of r²SCAN's 1s level, for the metals too. A shift with the hole comes from the cost in total energy of taking an electron from one atom's O 1s, In 3d, Ga 2p or Zn 2p shell and out of the cell, while the valence electrons relax, without spin, and the atoms and the other core electrons are held. That cost less the 1s level's depth is set against its mean over eight O, or two atoms of that metal, drawn at random from the perfect cell, and the difference is added to the initial-state shift. A defect's cell is aligned with the perfect one on the levels of the half of the atoms that lie furthest from the defect. The atoms described are any hydroxyl's O, the nearest metal to any H on metal and, where electrons are trapped, the nearby metal or pair of metals whose spheres gain most s electrons in r²SCAN. Beside an H, those must also match the metals that hold the electrons in our DFT code. If that leaves no O or no metal, the most changed one is added, which is that within 4 Å whose 1s level the defect moves most, up or down. In, Ga and Zn count as bonded to O within 2.65, 2.35 and 2.5 Å, and to H within 2.45, 2.2 and 2.25, and H to O within 1.3.", "film's_making": "The film is modelled by 8 cubic, periodic and stoichiometric cells of 174 atoms, with no surface and no hydrogen of their own. A learned potential cooled each from a melt, at 10 K/ps from 1,900 to 700 K, at no pressure. r²SCAN relaxed the cells to zero pressure, though a cube keeps a shear stress of about 1 GPa, and aged them: it put a vacancy (neutral, and +2) or a proton at each O, or a hydride beside each metal atom, relaxed, undid that and relaxed again, and kept any form that was over 0.04 eV lower with no O–O or metal–metal bond. A wider search can still find lower ones. A sputtered or ALD film isn't made so, and its structure may differ.", "known_errors": "An initial-state shift can have the wrong sign beside a defect: in our first 450 or so defects, r²SCAN's hole added 0.4 to 1.0 eV at a hydroxyl, and took 0.3 to 1.0 eV from a metal with trapped electrons, 0.2 ± 0.1 from a hydride's metal and 0.1 ± 0.2 from an O beside a vacancy. Beside a charged defect that was alone, with no free carriers, the shifts would be roughly 0.2 eV higher for each positive charge and lower for each negative one, which can be 100% of them, and that isn't added. The few drawn atoms leave the zero of the shifts with a hole unsure by about 0.04 eV, or 8% of a shift of 0.5 eV. In five defects' cells, a cutoff of 600 eV or four k-points moved r²SCAN's shifts by at most 0.01 eV, or 2% of their mean size. Between gases, such shifts were within about 5% of those of PySCF with all electrons, though each metal had only two or three gases. No larger cell was tried, and no second code has repeated a film.", "lab_check": "Against hydroxyls' measured O 1s shifts in eight crystalline hydroxides and oxyhydroxides, r²SCAN's were 14% (0.16 eV) off on average, mostly too small, which passes our bar of 25%. LAK's and HSE06's were 12% off. In amorphous InGaZnO₄, ZnGa₂O₄ and ZnAl₂O₄, seven separations of O 1s from a metal's line, less the same in that metal's own oxide, were 92% (0.23 eV) off in r²SCAN, which misses that bar, though the sources themselves scatter by 0.1 to 0.3 eV. The shifts of metal–metal bonds in GaSe and InSe had the right sign and were 33% too small, but are too few for a test. No shift at a vacancy or a hydride was checked.", "series": "XPS shifts: single H atoms in oxygen vacancies in amorphous In–Ga–Zn oxide (In:Ga:Zn = 1:4:1)", "cell": {"name": "cell 1, site 78", "atoms_with_no_defect": "In12 Ga48 Zn12 O102", "side_Å": 12.91, "film's_density_g/cm³": 5.53}, "charge": "+1", "hydrogen_is": "H on metal", "metals_about_the_vacant_site_in_the_perfect_film": "InGa2", "atoms_within_4_Å_of_the_defect_or_described_below,_by_their_numbers_in_this_cell,_xyz_in_Å": "the vacant site: 0.33 0.19 0.44; H 173: 0.00 0.00 0.00; Zn 65: 1.01 -0.15 -1.38; In 11: -1.80 -0.61 -0.03; O 101: 1.83 -1.85 -0.63; Ga 39: 2.32 -1.48 1.12; O 130: -1.41 2.05 1.71; O 72: 0.90 -2.00 2.24; O 142: -2.51 1.13 -0.94; O 143: 2.49 1.19 -1.27; O 89: -0.11 -0.18 -2.93; O 165: -1.49 -2.41 -1.01; O 138: -2.07 -0.94 1.99; Ga 17: 0.06 3.15 1.39; O 83: 0.30 3.19 -0.41; O 99: 3.40 -0.02 1.17; Ga 21: -0.78 -1.71 3.02; O 85: 1.65 2.87 2.29; Ga 28: 2.00 2.97 -0.98; Ga 30: 4.05 0.42 -0.60; In 0: -1.32 -1.92 -3.19", "about_this_form": ["The film doesn't go back once this defect is undone, so its changes include a lasting rearrangement."], "atoms": [{"line": "O 1s of atom 143", "is": "the most changed O within 4 Å", "neighbours_(and_how_many_O_each_metal_has)": "Ga at 1.86 Å (4 O), Ga at 1.88 Å (4 O), Zn at 1.99 Å (3 O)", "from_the_defect_Å": 2.93, "in_the_perfect_film": "Ga at 1.82 Å (4 O), Ga at 1.87 Å (4 O), Ga at 1.99 Å (5 O)", "moved_from_there_Å": 0.6, "initial-state_shift_in_r²SCAN_eV": 0.35, "of_which_the_change_from_the_perfect_film_eV": 0.66, "shift_with_the_hole_eV": {"r²SCAN": 0.35, "LAK": 0.34, "HSE06": 0.34}}, {"line": "Zn 2p of atom 65", "is": "the nearest metal to an H on metal", "neighbours": "O at 1.91, 1.99 and 2.03 Å; H at 1.72 Å; nearest metal Ga at 3.12 Å", "from_the_defect_Å": 1.72, "in_the_perfect_film": "O at 1.92, 1.96, 2.03 and 2.28 Å; nearest metal Ga at 2.90 Å", "moved_from_there_Å": 1.71, "initial-state_shift_in_r²SCAN_eV": 0.44, "of_which_the_change_from_the_perfect_film_eV": -0.02, "shift_with_the_hole_eV": {"r²SCAN": 0.17, "LAK": 0.11, "HSE06": 0.16}}], "other_atoms_within_4_Å": {"columns": "the atom (and its neighbours), its distance from the defect in Å, its initial-state shift in r²SCAN, and the change in that from the perfect film, in eV", "rows": ["In 11 (4 O and 1 H, was 5 O) 1.90 0.26 0.06", "O 101 (Ga2Zn) 2.68 0.56 -0.19", "Ga 39 (4 O) 2.68 0.75 0.04", "O 130 (InGaZn) 2.84 0.09 0.25", "O 72 (Ga3, was Ga3Zn) 2.89 0.71 0.14", "O 142 (In2Ga) 2.91 -0.06 -0.18", "O 89 (InGaZn) 2.94 -0.12 0.20", "O 165 (In2Ga) 3.01 -0.01 -0.09", "O 138 (InGa2) 3.02 0.37 0.13", "Ga 17 (4 O) 3.13 -0.06 -0.06", "O 83 (InGa2) 3.13 -0.12 -0.38", "O 99 (Ga3) 3.17 0.91 -0.04", "Ga 21 (4 O) 3.38 0.30 0.00", "O 85 (Ga2Zn, was InGaZn2) 3.51 0.07 -0.02", "Ga 28 (4 O) 3.55 -0.04 -0.06", "Ga 30 (4 O) 3.87 0.31 0.16", "In 0 (5 O, was 6 O) 3.95 0.01 0.07"]}, "initial-state_shifts_in_r²SCAN_of_the_cell's_101_O": {"mean_change_from_the_perfect_film_of_the_11_within_4_Å_eV": 0.04, "greatest_eV": {"here": 0.91, "at_the_same_sites_in_the_perfect_film": 1.32}, "number_over_+0.8_eV": {"here": 1, "at_the_same_sites_in_the_perfect_film": 2}}, "rough_addition_to_the_shifts_beside_the_defect_if_it_were_alone,_with_no_background_or_free_carriers,_as_a_point_charge_in_the_film's_calculated_static_permittivity_eV": 0.22, "mean_seconds_for_one_hole_on_16_vCPUs,_with_the_last_two_starting_from_r²SCAN's_orbitals": {"the start in PBEsol": 227, "r²SCAN": 362, "LAK": 348, "HSE06": 2461}, "run_times": ["r²SCAN ground state, with core levels and field gradients, in VASP, 2 runs (174 atoms): 453 to 788 s each on 16 vCPUs (AMD EPYC).", "single points with a core hole in r²SCAN, then LAK, then HSE06, in VASP, 2 runs (174 atoms): 3,308 to 3,491 s each on 16 vCPUs (AMD EPYC, Intel Xeon).", "LAK ground state, with core levels and field gradients, in VASP (174 atoms): 1,397 s on 16 vCPUs (AMD EPYC).", "HSE06 ground state, with core levels and field gradients, in VASP (174 atoms): 2,300 s on 16 vCPUs (AMD EPYC)."]}